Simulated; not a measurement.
{"formula": "La2RhGe", "space_group": "P2_1/m", "property": "Bader charges", "method": {"name": "r²SCAN, with Bader's analysis of the density", "program": "our DFT code", "known_error": "In our tests on over 100 crystals, our DFT code's and VASP's mean charges of an element differed by 0.01 e in the median, and by about 0.3 e at most, in perchlorates, where our DFT code's match a calculation with all the electrons."}, "notes": ["A Bader charge is not an oxidation state: in a salt it's usually smaller, and in an alloy it also counts how the atoms share the space.", "Our own script averages the atoms' charges, and gives any maximum of the density on a bond between two like atoms of a non-metal or metalloid to those atoms.", "Electrons between the atoms, as in an electride, count as an atom's unless the density has a maximum there."], "caution": "The crystal's structure or ground state is in some doubt; see the notes after the results.", "structure": {"cell": {"a": 6.009, "b": 4.593, "c": 8.185, "beta": 110.68}, "sites": [["La", "2e", 0.1864, 0.25, 0.4231], ["La", "2e", 0.7109, 0.25, 0.9412], ["Rh", "2e", 0.2045, 0.25, 0.7726], ["Ge", "2e", 0.6257, 0.25, 0.2938]], "relaxed_in": "r²SCAN", "starting_structure": "a calculated one from the Alexandria database"}, "values": {"mean_charges_e": {"La": 1.33, "Rh": -1.43, "Ge": -1.23}, "mean_basin_volumes_Å3": {"La": 24.9, "Rh": 27.9, "Ge": 27.9}}, "ground_state": {"method": "r²SCAN", "program": "our DFT code", "energy_above_hull_meV_per_atom": 80, "magnetic_order": "none"}, "notes_on_the_results": {"notes": ["The remaining notes are on the crystal's structure and ground state.", "The crystal's relaxation moved far from the starting structure."]}, "run_times": {"this_property": ["Our DFT code, r²SCAN single point with Bader charges (8 atoms, 420 k-points): 31 s on 16 vCPUs (Intel Xeon)."]}}